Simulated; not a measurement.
{"formula": "C14H14O6", "space_group": "P-1", "property": "Bader charges", "method": {"name": "r²SCAN+rVV10, with Bader's analysis of the density", "program": "our DFT code", "known_error": "In our tests on over 100 crystals, our DFT code's and VASP's mean charges of an element differed by 0.01 e in the median, and by about 0.3 e at most, in perchlorates, where our DFT code's match a calculation with all the electrons."}, "notes": ["Sites are numbered by element in the order of the structure's list, and are given only where an element's atoms differ by 0.05 e or more.", "A Bader charge is not an oxidation state: in a salt it's usually smaller, and in an alloy it also counts how the atoms share the space.", "Our own script averages the atoms' charges, and gives any maximum of the density on a bond between two like atoms of a non-metal or metalloid to those atoms."], "caution": "The crystal's structure or ground state is in some doubt; see the notes after the results.", "structure": {"cell": {"a": 5.803, "b": 9.004, "c": 11.874, "alpha": 98.86, "beta": 97.14, "gamma": 94.97}, "sites": [["C", "2i", 0.0076, 0.2785, 0.4234], ["C", "2i", 0.0577, 0.317, 0.0587], ["C", "2i", 0.0745, 0.8837, 0.1057], ["C", "2i", 0.106, 0.8052, -0.0027], ["C", "2i", 0.1287, 0.1569, 0.847], ["C", "2i", 0.151, 0.5185, 0.2163], ["C", "2i", 0.2415, 0.01, 0.158], ["C", "2i", 0.2381, 0.9952, 0.3678], ["C", "2i", 0.2529, 0.3562, 0.009], ["C", "2i", 0.2457, 0.2443, 0.4733], ["C", "2i", 0.2892, 0.2739, 0.9037], ["C", "2i", 0.2923, 0.0723, 0.2717], ["C", "2i", 0.3202, 0.3188, 0.5961], ["C", "2i", 0.4306, 0.2209, 0.3025], ["H", "2i", 0.0388, 0.7733, 0.6666], ["H", "2i", 0.007, 0.4003, 0.4283], ["H", "2i", 0.0779, 0.5586, 0.2938], ["H", "2i", 0.1212, 0.7628, 0.5261], ["H", "2i", 0.1457, 0.6049, 0.161], ["H", "2i", 0.1611, 0.0914, 0.7673], ["H", "2i", 0.1899, 0.2835, 0.648], ["H", "2i", 0.307, 0.782, 0.8776], ["H", "2i", 0.3302, 0.4938, 0.2386], ["H", "2i", 0.3321, 0.0662, 0.0988], ["H", "2i", 0.3341, 0.4414, 0.6019], ["H", "2i", 0.3813, 0.4472, 0.0538], ["H", "2i", 0.4475, 0.3012, 0.8678], ["H", "2i", 0.4888, 0.2845, 0.6273], ["O", "2i", 0.006, 0.3844, 0.1611], ["O", "2i", 0.2059, 0.8594, 0.3624], ["O", "2i", 0.2498, 0.0845, 0.4712], ["O", "2i", 0.294, 0.8464, 0.9509], ["O", "2i", 0.4229, 0.2969, 0.4084], ["O", "2i", 0.448, 0.7199, 0.7585]], "relaxed_in": "r²SCAN+rVV10", "starting_structure": "a measured one from the Crystallography Open Database"}, "values": {"mean_charges_e": {"C": 0.4, "H": 0.1, "O": -1.18}, "charges_of_unlike_sites_e": {"C1": -0.03, "C2": 0.54, "C3": 0.03, "C4": 0.61, "C5": 0.0, "C6": 0.44, "C7": -0.01, "C8": 1.63, "C9": -0.01, "C10": 0.89, "C11": 0.0, "C12": -0.03, "C13": -0.02, "C14": 1.61, "H1": 0.04, "H2": 0.03, "H3": 0.06, "H4": 0.09, "H5": 0.05, "H6": 0.05, "H7": 0.06, "H8": 0.66, "H9": 0.06, "H10": 0.14, "H11": 0.06, "H12": 0.06, "H13": 0.05, "H14": 0.07, "O1": -1.16, "O2": -1.22, "O3": -1.13, "O4": -1.21, "O5": -1.13, "O6": -1.24}, "mean_basin_volumes_Å3": {"C": 8.8, "H": 5.9, "O": 15.3}}, "ground_state": {"method": "r²SCAN+rVV10", "program": "our DFT code", "energy_above_hull_meV_per_atom": 226, "magnetic_order": "none"}, "notes_on_the_results": {"notes": ["The remaining notes are on the crystal's structure and ground state.", "Its volume ends 5% smaller than in the measured structure from which it began. The calculation leaves out thermal and zero-point expansion.", "In our tests on crystals of molecules, so narrow a gap in r²SCAN+rVV10 was typically 25 to 40% narrower than HSE06's, which may itself be too narrow."]}, "run_times": {"this_property": ["Our DFT code, r²SCAN+rVV10 single point with Bader charges (68 atoms, 72 k-points): 39 s on 16 vCPUs (AMD EPYC)."]}}